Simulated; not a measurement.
{"formula": "KV(SO4)2", "space_group": "C2/m", "property": "relaxed structure and formation energy", "method": {"name": "r²SCAN+U (U = 1 eV on V)", "program": "dft", "known_error": "On oxides and halides with a U in our tests, it missed measured formation enthalpies by 0.03 eV per atom and volumes by 1% on average. Its competing phases and elements may have used any of our builds. Put on one zero, their energies agreed within 0.13 meV per atom in nine of ten, but about one magnetic run in fifty ended in another state."}, "notes": ["A learned potential took the relaxation's first steps, and DFT finished it. No distortion of lower symmetry was looked for, except any that an order of spins or orbitals brings, so the crystal may be unstable against one.", "The hull is built from a list of measured and predicted phases of these elements, in the same method. Most of those were relaxed by a learned potential and then loosely by DFT, which in a few left the potential's cell as it was.", "The energies of the metals with a U, and of O₂, F₂ and Cl₂, each have a shift that is fitted to measured formation enthalpies.", "A label such as O1 counts that element's sites, in the structure's order.", "The formation energy is relative to bcc K, V's fitted energy, orthorhombic S₈ and O₂'s fitted energy.", "Its gap is called direct or indirect in the zone of the magnetic cell, which is twice as large as the crystal's primitive cell and folds its bands.", "In our tests on oxides, the gap in r²SCAN with a U missed measured ones by 0.5 eV on average, and was about as often too wide as too narrow.", "r²SCAN+U can choose the wrong magnetic order, or give one to a crystal that really has none."], "caution": "Some of these results are doubtful; see the notes after them.", "structure": {"cell": {"a": 8.212, "b": 5.167, "c": 7.846, "beta": 94.23}, "sites": [["K", "2a", 0, 0, 0], ["V", "2c", 0, 0, 0.5], ["S", "4i", 0.3711, 0, 0.7011], ["O", "4i", 0.2421, 0, 0.5611], ["O", "4i", 0.3128, 0, 0.8705], ["O", "8j", 0.0225, 0.2673, 0.3186]], "relaxed_in": "r²SCAN+U (U = 1 eV on V)", "before_relaxation": {"source": "a calculated one from the Materials Cloud three-dimensional crystals database, as copied in the data set Massive Atomic Diversity", "space_group": "C2/m", "cell": {"a": 8.232, "b": 5.168, "c": 7.779, "beta": 94.3}, "sites": [["K", "2a", 0, 0, 0], ["V", "2c", 0, 0, 0.5], ["S", "4i", 0.3675, 0, 0.7011], ["O", "4i", 0.2367, 0, 0.5591], ["O", "4i", 0.3105, 0, 0.8737], ["O", "8j", 0.0269, 0.2656, 0.3199]]}}, "values": {"formation_energy_eV_per_atom": -1.977, "energy_above_hull_meV_per_atom": 0, "band_gap_eV": 1.56, "gap_is_direct": false, "least_direct_gap_eV": 1.59, "density_g_per_cm3": 2.82, "volume_Å3_per_atom": 13.83, "magnetic_order": "antiferromagnetic", "kind_of_order_is_decided_in_this_method": false, "net_moment_μB_per_formula_unit": 0.0, "dimensions_of_bonding": 3, "is_polar": false, "nearest_neighbours_Å": {"S–O": 1.45, "V–O": 2.0, "K–O": 2.83}, "neighbours": {"K": "10 O (2 at 2.83, 4 at 2.85 and 4 at 3.14 Å)", "V": "6 O (4 at 2.00 and 2 at 2.01 Å) [VO₆ octahedron]", "S": "4 O (1 at 1.45, 1 at 1.47 and 2 at 1.50 Å)", "O1": "1 S at 1.47 Å and 1 V at 2.01 Å (S–O–V 146°)", "O2": "1 S at 1.45 Å and 3 K (1 at 2.83 and 2 at 3.14 Å)", "O3": "1 S at 1.50 Å, 1 V at 2.00 Å (S–O–V 135°) and 1 K at 2.85 Å"}, "shortest_distances_of_other_pairs_Å": {"K–V": 3.92}, "lowest_mixture_of_other_formulas": [{"formula": "V2(SO4)3", "space_group": "P2_1/c", "share_of_atoms": 0.708, "formation_energy_eV_per_atom": -1.86, "structure_is_from": "the Materials Project"}, {"formula": "K2SO4", "space_group": "Pnma", "share_of_atoms": 0.292, "formation_energy_eV_per_atom": -2.132, "structure_is_from": "the Materials Project"}], "energy_above_that_mixture_meV_per_atom": -38}, "notes_on_the_results": {"notes": ["The lowest orders that were compared lie within 1 meV per magnetic atom of each other, so in this method the crystal would order only below about 10 K, if at all, unless other pairs of spins couple more strongly.", "Through its 6 O, V shares corners with 6 S. Through its 4 O, S shares corners with 3 V. That count leaves out K.", "Another structure of this formula, one from the Materials Project in space group R-3, lies 2 meV per atom below the crystal, which counts as a tie, and its volume is about 5% smaller.", "The magnetic order is undecided, since the lowest states are too close to rank with confidence.", "The gap depends on the order: in r²SCAN+U and on the same k-points, another state, with a net moment of 2.0 μB per formula unit, has a gap that is 0.38 eV narrower.", "Occupations of the d shells' natural orbitals, out of 1 for each spin, with U = 1 eV on V: V, majority 0.99 × 2, 0.23, 0.20, 0.14 and minority 0.20, 0.18, 0.10, 0.07, 0.05.", "The electrons with a U may settle in several states, and this is the lowest that a search found in this cell."]}, "run_times": {"relaxation_and_ground_state": ["r²SCAN+U single point, 13 runs: from 7 s (12 atoms, 48 k-points, light settings) to 17 s (24 atoms, 24 k-points, spin-polarised, light settings) on 4 vCPUs (AMD EPYC), summing to 2.2 min.", "r²SCAN+U single point, 4 runs (spin-polarised): from 9 s (24 atoms, 24 k-points, light settings) to 27 s (24 atoms, 128 k-points) on 16 vCPUs, summing to 66 s.", "r²SCAN+U search for the lowest filling of the orbitals, 2 runs (spin-polarised, light settings): 12 s (24 atoms, 12 k-points) and 22 s (12 atoms, 18 k-points) on 4 vCPUs (AMD EPYC).", "r²SCAN+U relaxation (12 atoms, 48 k-points, spin-polarised, 7 steps): 12 s on 16 vCPUs (AMD EPYC).", "r²SCAN+U single point with band energies, 3 runs (24 atoms, 128 k-points, spin-polarised): from 21 s (bands at 15 k-points) to 51 s (bands at 45 k-points) on 16 vCPUs, summing to 2.0 min.", "Together these used 64 vCPU-minutes."]}}